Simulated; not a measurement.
{"formula": "La6Rh20P13", "space_group": "P-3", "property": "electric field gradients and quadrupole couplings", "method": {"name": "r²SCAN", "program": "dft", "known_error": "In our tests on 74 crystals, 83 quadrupole couplings of various elements lay typically 10% from the measured ones, and within 25% four times in five, though small ones can be far off."}, "notes": ["The gradients are for atoms at rest. Vzz is the tensor's principal value of largest size. A coupling is the size of eQVzz/h, for the isotope's tabulated quadrupole moment Q (Stone, IAEA, INDC(NDS)-0833, 2021). A site's number counts its element's sites in the structure's order."], "caution": "Some of these results are doubtful; see the notes after them.", "values": {"sites": {"La": {"Vzz_1e21_V_per_m2": -5.34, "asymmetry": 0.97, "Vzz_axis": "at right angles to c (towards a neighbouring Rh)", "isotope": "139La", "quadrupole_coupling_size_MHz": 26.6, "highest_NQR_line_MHz": 5.12}, "Rh1": {"Vzz_1e21_V_per_m2": 23.6, "asymmetry": 0.0}, "Rh2": {"Vzz_1e21_V_per_m2": 2.16, "asymmetry": 0.52}, "Rh3": {"Vzz_1e21_V_per_m2": -3.3, "asymmetry": 0.88}, "Rh4": {"Vzz_1e21_V_per_m2": -3.01, "asymmetry": 0.96}, "P1": {"Vzz_1e21_V_per_m2": 5.22, "asymmetry": 0.0}, "P2": {"Vzz_1e21_V_per_m2": -4.0, "asymmetry": 0.07}, "P3": {"Vzz_1e21_V_per_m2": -2.01, "asymmetry": 0.31}}}, "structure": {"cell": {"a": 13.501, "c": 3.954}, "sites": [["La", "6g", 0.1886, 0.4708, 0.2479], ["Rh", "2d", "1/3", "2/3", 0.7499], ["Rh", "6g", 0.0249, 0.5848, 0.2481], ["Rh", "6g", 0.075, 0.7518, 0.7438], ["Rh", "6g", 0.0916, 0.9084, 0.2463], ["P", "1a", 0, 0, 0], ["P", "6g", 0.0501, 0.2772, 0.7445], ["P", "6g", 0.1319, 0.6131, 0.7488]], "relaxed_in": "r²SCAN", "starting_structure": "a guess, made by putting other elements into another crystal's structure, and relaxing or resizing it with learned potentials"}, "ground_state": {"method": "r²SCAN", "program": "dft", "energy_above_hull_meV_per_atom": 4, "magnetic_order": "none"}, "notes_on_the_results": {"notes": ["At Rh1, Rh2, Rh3, Rh4, P1, P2 and P3, a coarser mesh of k-points may change the gradient by up to a quarter, or by 0.04 × 10²¹ V/m² where it is small.", "Where the asymmetry is near 1, Vzz's sign and axis say little."]}, "run_times": {"this_property": ["r²SCAN single point with electric field gradients, 2 runs (39 atoms): 54 s (180 k-points) and 78 s (90 k-points) on 16 vCPUs (Intel Xeon)."]}}